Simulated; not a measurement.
{"formula": "BaZn2(PO4)2", "space_group": "P2_1/c", "property": "effective masses", "method": {"name": "r²SCAN without spin–orbit coupling or phonons, as the bare bands' conductivity masses, averaged over each edge's carriers at 300 K", "program": "The DFT code and BoltzTraP2 26.3.1", "known_error": "We have no test on bands as narrow as its holes', whose masses depend strongly on the functional, and whose real carriers often hop as small polarons, while in our tests the electrons' masses of 12 semiconductors were 8% off HSE06's."}, "notes": ["A carrier's mass is the harmonic mean over directions.", "The distance to the next band is the least at one k-point, among the states within 0.1 eV of the edge.", "A density-of-states mass gives the effective density of states at 300 K, and can lie under the conductivity mass where a band isn't parabolic.", "Values are capped at 50 mₑ. A heavier mass is only rough, and the interpolation's noise can make it far too light.", "Coordinates of k are in the reciprocal axes of the conventional cell.", "The remaining notes are on the crystal's structure and ground state.", "The gap in r²SCAN is typically 20 to 30% too narrow, by our tests."], "structure": {"cell": {"a": 8.594, "b": 9.773, "c": 9.141, "beta": 91.41}, "sites": [["Ba", "4e", 0.2466, 0.0843, 0.1041], ["Zn", "4e", 0.085, 0.6814, 0.0586], ["Zn", "4e", 0.4271, 0.0745, 0.7102], ["P", "4e", 0.0578, 0.0888, 0.742], ["P", "4e", 0.4528, 0.7029, 0.0734], ["O", "4e", 0.0058, 0.0513, 0.3076], ["O", "4e", 0.045, 0.6328, 0.6294], ["O", "4e", 0.0521, 0.1921, 0.6159], ["O", "4e", 0.226, 0.0799, 0.8042], ["O", "4e", 0.297, 0.6528, 0.0096], ["O", "4e", 0.4216, 0.1933, 0.5443], ["O", "4e", 0.4446, 0.6462, 0.6237], ["O", "4e", 0.4947, 0.1111, 0.2962]], "relaxed_in": "r²SCAN", "starting_structure": "a measured one from the Crystallography Open Database"}, "values": {"electron_mass_mₑ": 0.51, "electron_masses_by_direction_mₑ": {"at 11° from [10−1]": 0.49, "along b": 0.5, "at 15° from [101]": 0.52}, "electron_density_of_states_mass_mₑ": 0.5, "effective_density_of_conduction_states_at_300_K_per_cm3": 8.8e+18, "conduction_bottom_at": "Γ", "distance_to_the_next_conduction_band_eV": 1.44, "hole_mass_mₑ": 47, "hole_masses_by_direction_mₑ": {"along b": 38, "at 2° from [10−1]": 42, "at 2° from [101]": "over 50"}, "hole_density_of_states_mass_mₑ": 22, "effective_density_of_valence_states_at_300_K_per_cm3": 2.6e+21, "valence_top_at": "zone-boundary point k = (0, 0.5, 0)", "distance_to_the_next_valence_band_eV": 0.0}, "ground_state": {"method": "r²SCAN", "program": "dft", "energy_above_hull_meV_per_atom": 0, "magnetic_order": "none"}, "notes_on_the_results": {"notes": ["The valence band comes within 0.02 eV of its top at Γ too.", "Holes, whose edge lies at the zone-boundary point k = (0, 0.5, 0): 38.5 mₑ along b, 42.2 at 2° from [10−1] and 69 at 2° from [101], with a harmonic mean of 46.7. Their band comes within 0.02 eV of that edge at Γ, where the gap counts as direct. Their density-of-states mass, with all bands and valleys, is 22.3 mₑ. Two bands meet at the edge."]}, "run_times": {"this_property": ["r²SCAN single point with band energies, 6 runs (52 atoms, 16 k-points): from 16 s (bands at 1 k-point) to 2.0 min (bands at 320 k-points) on 16 vCPUs (AMD EPYC), summing to 8.1 min.", "BoltzTraP2, band interpolation and Boltzmann transport (52 atoms, 16 bands, 295 irreducible k-points): 4 s on 4 vCPUs (AMD EPYC).", "Together these used 2.2 vCPU-hours."]}}